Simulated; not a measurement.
{"formula": "Y2Cu2GeSi", "space_group": "P-6m2", "property": "optical response and colour of a metal", "method": {"name": "r²SCAN", "program": "dft", "known_error": "In our tests on 21 metals, its reflectance near 633 nm missed the measured one by 4 percentage points in the median, but by 19 to 28 in copper, TiN and AuAl₂, and in an earlier test by 38 in VN."}, "notes": ["The spectrum is that of independent particles, without local fields or spin–orbit coupling. The free electrons' damping isn't calculated, but taken as 0.1 eV. The transitions between bands are smeared by 0.1 eV, and their lifetimes, which would smooth peaks and dips, are left out.", "A reflectance is a flat surface's at normal incidence, and the colour is that of its mirror reflection in daylight. They and ε are means over polarisations. The film is free-standing and has that mean ε, and the sunlight is AM1.5G. The sphere is far smaller than the wavelength, and a value for a range is a mean over photon energy. The dip is the lowest clear local minimum from 390 to 750 nm, and its place is only rough.", "r²SCAN puts the filled d bands of Cu too high, so any transitions from them begin too low, in a true metal by some tenths of an eV.", "The lowest plasmon is taken as the first energy at which ε₁ rises through zero with an ε₂ under 2, or under 5 if that zero is sharp. The strongest peak of energy loss can lie far higher. Over 8 eV ε₁ often grazes zero, so the plasmon can be many eV wide, and another zero could have counted. Its energy hasn't been tested against measurement."], "structure": {"cell": {"a": 4.142, "c": 7.619}, "sites": [["Y", "2g", 0, 0, 0.2485], ["Cu", "1c", "1/3", "2/3", 0], ["Cu", "1f", "2/3", "1/3", 0.5], ["Ge", "1d", "1/3", "2/3", 0.5], ["Si", "1e", "2/3", "1/3", 0]], "relaxed_in": "r²SCAN", "starting_structure": "a calculated one from the Open Quantum Materials Database"}, "values": {"unscreened_plasma_energy_of_free_electrons_eV": 2.69, "least_unscreened_plasma_energy_over_polarisations_eV": 1.79, "polarisation_of_plasmon_and_onset": "across c", "lowest_plasmon_eV": 14.82, "interband_onset_eV": null, "reflectance_percent": {"450 nm": 34, "550 nm": 47, "633 nm": 61, "650 nm": 62}, "permittivity_at_633_nm": {"ε1": -7.6, "ε2": 15}, "dip_in_reflectance": {"wavelength_nm": 470, "reflectance_percent": 32}, "interband_ε2": {"0.5 eV": 7.0, "0.75 eV": 6.6, "1 eV": 56, "1.25 eV": 41, "1.5 eV": 25, "2 eV": 13, "3 eV": 8.0, "5 eV": 9.6}, "plasmonic_quality_−ε1/ε2_at_633_nm": 0.52, "colour_CIELAB": {"L*": 75, "a*": 8, "b*": 18, "C*": 19}, "sunlight_absorbed_by_an_opaque_piece_percent": 46, "daylight_through_a_10_nm_film_percent": 41, "width_of_hyperbolic_range_eV": 0.18, "absorption_of_a_small_sphere_in_water_um2_per_um3": {"400 to 700 nm": 22, "700 to 1350 nm": 4.1}, "mean_interband_ε2_from_800_to_2500_nm": 29}, "ground_state": {"method": "r²SCAN", "program": "dft", "energy_above_hull_meV_per_atom": 2, "magnetic_order": "none"}, "notes_on_the_results": {"notes": ["The free electrons' plasma energy is 2.69 eV (3.0 across c and 1.8 along c). The plasmon is given for light polarised across c, where the crystal conducts best. That polarisation's ε₁ first rises through zero at 0.60 eV, but with an ε₂ of 6.9 that is too damped to count as a plasmon. The lowest zero that is sharp, or has little loss, is the plasmon at 14.82 eV.", "Up to 8 eV, the mean ε₂ of the transitions between bands has local peaks of 62 at 1.1 eV and 11 at 4.5 eV. For light polarised across c, the ε₂ of the transitions between bands is already over 1 at 0.3 eV, the lowest energy that is looked at, so no onset is given. A clear window, in which it stays under 1 just above the plasmon, is looked for only where the plasmon lies under 5 eV.", "At 633 nm, depending on the polarisation, it reflects 64% across c and 54% along c, a contrast of 10 points.", "Between 0.5 and 5 eV, a small sphere of it in water absorbs with its most prominent peak at 2.35 eV, where its cross-section for each volume is 29 μm² per μm³ and ε is −1.2 + 7.6i for the polarisation that absorbs most. By 5 eV that cross-section has risen further, to 48. The sphere's plasmon needs ε₁ near −3.5 and a small ε₂.", "From 0.35 eV to 0.53 eV the crystal is hyperbolic: ε₁ is negative for one polarisation and positive for another, and in both larger in size than ε₂. The loss matters least at 0.44 eV, where ε is −30 + 19i across c and 29 + 13i along c. Its lower end is set by the positive ε₁, and just beyond it ε is 13 + 15i along c. Its upper end is set by the negative ε₁, and just beyond it ε is −8.7 + 9.1i across c."]}, "run_times": {"this_property": ["r²SCAN single point with independent-particle optics (6 atoms, 726 k-points, 44 empty bands, k·p interpolation between the k-points): 21 min on 4 vCPUs (AMD EPYC)."]}}